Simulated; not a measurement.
{"formula": "Ca3Zn2Sb4", "space_group": "C2/m", "property": "relaxed structure and formation energy", "method": {"name": "r²SCAN+rVV10", "program": "dft"}, "notes": ["A learned potential took the relaxation's first steps, and DFT finished it. No distortion of lower symmetry was looked for, except any that an order of spins or orbitals brings, so the crystal may be unstable against one.", "The values with spin–orbit coupling rest on a further run, with no atom moved. All the others leave it out.", "The hull is built from a list of measured and predicted phases of these elements, in the same method. Most of those were relaxed by a learned potential and then loosely by DFT, which in a few left the potential's cell as it was.", "The states at the Fermi level are averaged over about 0.1 eV.", "A label such as Ca1 counts that element's sites, in the structure's order.", "The formation energy is relative to fcc Ca, hcp Zn and rhombohedral Sb.", "Our list of phases has no other structure of this formula, so none was compared."], "structure": {"cell": {"a": 16.344, "b": 4.442, "c": 7.147, "beta": 113.07}, "sites": [["Ca", "2a", 0, 0, 0], ["Ca", "4i", 0.1389, 0, 0.592], ["Zn", "4i", 0.3279, 0, 0.0231], ["Sb", "4i", 0.209, 0, 0.2153], ["Sb", "4i", 0.5008, 0, 0.6988]], "relaxed_in": "r²SCAN+rVV10", "before_relaxation": {"source": "a calculated one from the Alexandria database", "space_group": "C2/m", "cell": {"a": 16.477, "b": 4.507, "c": 7.169, "beta": 112.97}, "sites": [["Ca", "2a", 0, 0, 0], ["Ca", "4i", 0.1375, 0, 0.6007], ["Zn", "4i", 0.3306, 0, 0.023], ["Sb", "4i", 0.2097, 0, 0.2185], ["Sb", "4i", 0.4966, 0, 0.6985]]}}, "values": {"formation_energy_eV_per_atom": -0.795, "energy_above_hull_meV_per_atom": 22, "cohesive_energy_eV_per_atom": 3.15, "band_gap_eV": 0.0, "states_at_fermi_level_per_eV_per_atom": 0.16, "unenhanced_sommerfeld_coefficient_mJ_per_K2_per_mol_of_atoms": 0.37, "density_g_per_cm3": 5.13, "volume_Å3_per_atom": 26.52, "magnetic_order": "none", "formation_energy_with_spin_orbit_eV_per_atom": -0.797, "band_gap_with_spin_orbit_eV": 0.0, "states_at_fermi_level_with_spin_orbit_per_eV_per_atom": 0.16, "dimensions_of_bonding": 3, "is_polar": false, "nearest_neighbours_Å": {"Zn–Sb": 2.72, "Ca–Sb": 3.1}, "neighbours": {"Ca1": "6 Sb (4 at 3.10 and 2 at 3.15 Å) and 4 Zn at 3.64 Å", "Ca2": "7 Sb at 3.21 to 3.46 Å and 3 Zn (1 at 3.40 and 2 at 3.41 Å) [1 more Sb at 4.14 Å]", "Zn": "4 Sb (3 at 2.72 and 1 at 2.79 Å), 2 Zn at 3.30 Å and 5 Ca (1 at 3.40, 2 at 3.41 and 2 at 3.64 Å)", "Sb1": "3 Zn (2 at 2.72 and 1 at 2.79 Å) and 4 Ca (1 at 3.15, 2 at 3.21 and 1 at 3.31 Å)", "Sb2": "1 Zn at 2.72 Å, 1 Sb at 2.83 Å and 6 Ca (2 at 3.10, 2 at 3.28 and 2 at 3.46 Å)"}, "shortest_distances_of_other_pairs_Å": {"Ca–Ca": 3.94}, "lowest_mixture_of_other_formulas": [{"formula": "Ca11Zn6Sb12", "space_group": "C2/m", "share_of_atoms": 0.806, "formation_energy_eV_per_atom": -0.919, "structure_is_by_analogy": true}, {"formula": "CaZn2Sb2", "space_group": "P-3m1", "share_of_atoms": 0.139, "formation_energy_eV_per_atom": -0.552, "structure_is_from": "the Materials Project"}, {"formula": "Sb", "share_of_atoms": 0.056}], "energy_above_that_mixture_meV_per_atom": 22}, "notes_on_the_results": {"notes": ["The relaxed crystal is itself among the listed phases, one from Alexandria.", "No moments survive from a start with parallel spins.", "It has no gap, as the valence and conduction bands overlap, by at least 0.48 eV.", "With spin–orbit coupling it has no gap, as the valence and conduction bands overlap by at least 0.42 eV. Without it there is none, as they overlap by at least 0.48 eV. The two overlaps come from different k-points, so a change in them needn't all be the coupling's."], "on_the_method": {"known_error": "On compounds with a large volume per atom in our tests, it missed measured formation enthalpies by 0.06 eV per atom and volumes by 1.7% on average. Its competing phases and elements may have used any of our builds. Put on one zero, their energies agreed within 0.13 meV per atom in nine of ten, but about one magnetic run in fifty ended in another state."}}, "run_times": {"relaxation_and_ground_state": ["The learned potential PET-MAD, first guess at the structure, which DFT may not use (9 atoms): 19 s on 4 vCPUs (AMD EPYC).", "r²SCAN+rVV10 single point, 2 runs (9 atoms): 15 s (135 k-points, light settings) and 19 s (50 k-points, spin-polarised) on 4 vCPUs (AMD EPYC).", "r²SCAN+rVV10 single point, 2 runs (9 atoms): 8 s (135 k-points, spin-polarised, light settings) and 12 s (384 k-points) on 16 vCPUs (AMD EPYC).", "r²SCAN+rVV10 relaxation (9 atoms, 160 k-points, 6 steps): 16 s on 16 vCPUs (AMD EPYC).", "r²SCAN+rVV10 single point with band energies, 3 runs (9 atoms, 192 k-points): from 7 s (bands at 26 k-points) to 16 s (bands at 282 k-points) on 16 vCPUs, summing to 31 s.", "r²SCAN+rVV10 single point with density of states (9 atoms, 80 k-points, 640-point k-mesh for the density of states): 12 s on 16 vCPUs (AMD EPYC).", "r²SCAN+rVV10+SOC single point with density of states (9 atoms, 80 k-points, 640-point k-mesh for the density of states): 44 s on 16 vCPUs (AMD EPYC).", "r²SCAN+rVV10+SOC single point with band energies (9 atoms, 80 k-points, bands at 12 k-points): 16 s on 16 vCPUs (AMD EPYC).", "Together these used 41 vCPU-minutes."]}}